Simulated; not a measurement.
{"formula": "Ta2Pt9Cu", "space_group": "P4/mmm", "property": "optical response and colour of a metal", "method": {"name": "r²SCAN", "program": "dft", "known_error": "In our tests on 21 metals, its reflectance near 633 nm missed the measured one by 4 percentage points in the median, but by 19 to 28 in copper, TiN and AuAl₂, and in an earlier test by 38 in VN."}, "notes": ["The spectrum is that of independent particles, without local fields or spin–orbit coupling. The free electrons' damping isn't calculated, but taken as 0.1 eV. The transitions between bands are smeared by 0.1 eV, and their lifetimes, which would smooth peaks and dips, are left out.", "A reflectance is a flat surface's at normal incidence, and the colour is that of its mirror reflection in daylight. They and ε are means over polarisations. The film is free-standing and has that mean ε, and the sunlight is AM1.5G. The sphere is far smaller than the wavelength, and a value for a range is a mean over photon energy. The dip is the lowest clear local minimum from 390 to 750 nm, and its place is only rough.", "The lowest plasmon is taken as the first energy at which ε₁ rises through zero with an ε₂ under 2, or under 5 if that zero is sharp."], "values": {"unscreened_plasma_energy_of_free_electrons_eV": 2.9, "polarisation_of_plasmon_and_onset": "none, as they are those of the mean ε", "lowest_plasmon_eV": null, "interband_onset_eV": null, "reflectance_percent": {"450 nm": 58, "550 nm": 61, "633 nm": 58, "650 nm": 58}, "permittivity_at_633_nm": {"ε1": 9.6, "ε2": 33}, "dip_in_reflectance": {"wavelength_nm": 630, "reflectance_percent": 58}, "interband_ε2": {"0.5 eV": 25, "0.75 eV": 26, "1 eV": 40, "1.25 eV": 48, "1.5 eV": 45, "2 eV": 33, "3 eV": 25, "5 eV": 8.1}, "colour_CIELAB": {"L*": 82, "a*": -3, "b*": 2, "C*": 4}, "sunlight_absorbed_by_an_opaque_piece_percent": 39, "daylight_through_a_10_nm_film_percent": 11, "width_of_hyperbolic_range_eV": 0.0, "absorption_of_a_small_sphere_in_water_um2_per_um3": {"400 to 700 nm": 8.6, "700 to 1350 nm": 2.5}, "mean_interband_ε2_from_800_to_2500_nm": 38}, "structure": {"cell": {"a": 3.957, "c": 11.689}, "sites": [["Ta", "2g", 0, 0, 0.3222], ["Pt", "1c", 0.5, 0.5, 0], ["Pt", "2e", 0, 0.5, 0.5], ["Pt", "2h", 0.5, 0.5, 0.334], ["Pt", "4i", 0, 0.5, 0.1668], ["Cu", "1a", 0, 0, 0]], "relaxed_in": "r²SCAN", "starting_structure": "a calculated one from the Alexandria database"}, "ground_state": {"method": "r²SCAN", "program": "dft", "energy_above_hull_meV_per_atom": 7, "magnetic_order": "none"}, "notes_on_the_results": {"notes": ["The mean ε₁ first rises through zero at 0.43 eV, but with an ε₂ of 38 that is too damped to count as a plasmon. The mean ε has no plasmon up to 24 eV.", "Up to 8 eV, the mean ε₂ of the transitions between bands has a local peak of 48 at 1.3 eV. It is already over 1 at 0.3 eV, the lowest energy that is looked at, so no onset is given.", "At 633 nm, depending on the polarisation, it reflects 59% across c and 56% along c, a contrast of 4 points by the unrounded values.", "The absorption of a small sphere of it in water has no strong, clear peak between 0.5 and 5 eV, but rises to 60 μm² per μm³ by 5 eV. The sphere's plasmon needs ε₁ near −3.5 and a small ε₂.", "From 7.74 eV to 7.93 eV, ε₁ is negative for one polarisation and positive for another, and that is the widest of several such stretches. But to count as hyperbolic it has to be larger in size than ε₂ in both, and no such range is 0.05 eV wide. Within that stretch it comes nearest at 7.84 eV, where ε is 0.06 + 4.9i across c and −0.35 + 4.9i along c."]}, "run_times": {"this_property": ["r²SCAN single point with independent-particle optics (12 atoms, 324 k-points, 162-point k-mesh for the optics, 215 bands, k·p interpolation between the k-points): 3.1 min on 4 vCPUs (AMD EPYC)."]}}